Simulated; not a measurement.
{"formula": "ScNb5C6", "space_group": "C2/m", "property": "plasma frequency and Fermi velocity", "method": {"name": "r²SCAN", "program": "The DFT code and BoltzTraP2 26.3.1", "known_error": "In our tests on 28 metals, its plasma frequencies missed the measured ones by 13% in the median and were mostly too high, most of all in the magnets Fe and FeSn, at 1.7 and 2.6 times the measured."}, "notes": ["BoltzTraP2 interpolated the bands from 1233 irreducible k-points. The sums over the Fermi surface are at 300 K, without spin–orbit coupling. The plasma frequency is Drude's, unscreened. All electrons are taken to have one mean free path λ, which isn't calculated. Correlations that make electrons heavier are left out."], "values": {"plasma_frequency_eV": 5.15, "rms_fermi_velocity_1e5_m_per_s": 6.29, "resistivity_times_mean_free_path_1e-16_ohm_m2": 12.3, "lowest_plasma_frequency_eV": 4.74, "highest_plasma_frequency_eV": 5.75, "resistivity_times_mean_free_path_along_best_axis_1e-16_ohm_m2": 9.92, "resistivity_times_mean_free_path_along_worst_axis_1e-16_ohm_m2": 14.1}, "structure": {"cell": {"a": 5.506, "b": 9.533, "c": 5.51, "beta": 109.46}, "sites": [["Sc", "2a", 0, 0, 0], ["Nb", "2d", 0, 0.5, 0.5], ["Nb", "4g", 0, 0.3341, 0], ["Nb", "4h", 0, 0.1637, 0.5], ["C", "4i", 0.2525, 0, 0.7496], ["C", "8j", 0.2472, 0.3319, 0.7455]], "relaxed_in": "r²SCAN", "starting_structure": "a calculated one from the Alexandria database"}, "ground_state": {"method": "r²SCAN", "program": "dft", "energy_above_hull_meV_per_atom": 0, "magnetic_order": "none"}, "notes_on_the_results": {"notes": ["The plasma frequency is 5.75 eV at 14° from [101], 4.89 along b and 4.74 at 14° from [10−1], with a root mean square of 5.15. On their own k-mesh, these sums have 0.29 states per eV and atom at the Fermi level.", "The resistivity times λ is 9.92 × 10⁻¹⁶ Ω m² at 19° from the normal to the ab plane, 13.7 along b and 14.1 at 19° from a, with a harmonic mean of 12.3."]}, "run_times": {"this_property": ["r²SCAN single point with band energies, 5 runs (12 atoms, 288 k-points): from 12 s (bands at 165 k-points) to 21 s (bands at 1,233 k-points) on 16 vCPUs (AMD EPYC), summing to 76 s.", "BoltzTraP2, band interpolation and Boltzmann transport, 3 runs (12 atoms, 5 bands): from 6 s (165 irreducible k-points) to 12 s (1,233 irreducible k-points) on 4 vCPUs (AMD EPYC), summing to 25 s.", "Together these used 22 vCPU-minutes."]}}